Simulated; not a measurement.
{"formula": "Ti3MnGa2C2", "space_group": "P3m1", "property": "magnetocrystalline anisotropy and orbital moments", "method": {"name": "r²SCAN with spin–orbit coupling, in the projected form, by second variation, summed by tetrahedra", "program": "dft", "known_error": "On 20 ferromagnetic metals in our tests, given their measured structures and orders, it had the measured easy direction for 16 and the anisotropy constant within a factor of two for 10, but another order can reverse its sign. r²SCAN has no unique form for spins that can tilt. On 60 random magnets with small cells, in the DFT code but with smearing, older PAW data and coarser k-meshes, the spin–orbit part in its multicollinear form, which we trust less, differed from the projected form's by a median of 21%, and had the other sign for 6. In the projected form, second variation came within 10% of self-consistent runs for 56 of the 58 of those that had both."}, "notes": ["The anisotropy is for 0 K, and includes the dipolar energy. We haven't tested the orbital moments against measurements.", "An element's sites are numbered as they come in the structure.", "The remaining notes are on the crystal's structure and ground state.", "r²SCAN can give a metal moments that are too large, or that the real one lacks, and can choose the wrong order."], "caution": "The crystal's structure or ground state is in some doubt; see the notes after the results.", "values": {"anisotropy_constant_MJ_per_m3": -0.14, "anisotropy_energy_meV_per_magnetic_atom": -0.089, "easy_plane_at_right_angles_to": "c", "direction_is_clear_of_the_k_point_error": true, "orbital_moments_μB": {"spins along c": {"Mn": 0.009, "C2": -0.002}, "spins along a": {"Mn": 0.011, "C2": -0.001}}}, "structure": {"cell": {"a": 3.037, "c": 13.037}, "sites": [["Ti", "1a", 0, 0, 0], ["Ti", "1a", 0, 0, 0.3346], ["Ti", "1b", "1/3", "2/3", 0.5114], ["Mn", "1b", "1/3", "2/3", 0.8352], ["Ga", "1a", 0, 0, 0.6781], ["Ga", "1b", "1/3", "2/3", 0.1668], ["C", "1c", "2/3", "1/3", 0.4229], ["C", "1c", "2/3", "1/3", 0.9091]], "relaxed_in": "r²SCAN", "starting_structure": "a calculated one from the Open Quantum Materials Database"}, "ground_state": {"method": "r²SCAN", "program": "dft", "energy_above_hull_meV_per_atom": 101, "magnetic_order": "antiferromagnetic", "kind_of_order_is_decided_in_this_method": false}, "notes_on_the_results": {"notes": ["In the calculated order, spins are parallel out to 12.15 Å, and opposed in all of the Mn–Mn pairs at 13.04 Å and in none at 13.24 Å. The real crystal's pattern can be another.", "Spin–orbit coupling is added to the collinear state by second variation. In r²SCAN the spin moments within atomic spheres are Mn ±2.37, Ga1 ±0.04, C2 ±0.14 μB.", "The spins lie in the plane at right angles to c. Along c they cost 0.089 meV per magnetic atom more, so K = −0.137 MJ/m³, to within about 0.029 from the k-points and how they are summed.", "In meV per magnetic atom, the energy along a less that along c is made of +0.044 from spin–orbit coupling in second variation with smearing, −0.037 from removing the smearing and −0.096 from the dipolar fields between the atoms (without a sample's shape). Half the change in each element's spin–orbit energy is Ti −0.017, Mn +0.038, Ga +0.022, C −0.001. That splits what two elements cause together equally between them, and would add up to the first part if second order were exact. The shares leave out what removing the smearing adds, so they are at best a rough guide to which element causes the anisotropy.", "Orbital moments are means over a site's atoms, projected on orthogonalised (Löwdin) atomic orbitals, in second variation, and positive where parallel to the atom's spin.", "The dipolar part is summed over the spin density of the run without spin–orbit coupling. It leaves out each atom's field on itself, taking an atom to be all the points that lie nearest to it. With touching spheres as the atoms, it would be −0.092 meV per magnetic atom, in place of −0.096.", "In its projected form, r²SCAN sees the spin density only along the direction that is being tested, so a tilt of the spins away from that direction has no exchange field.", "The finest k-mesh has 1,800 points. The directions' energies are summed on it by tetrahedra, which have no smearing but converge more slowly with the k-mesh. The density, the spin and orbital moments and the elements' shares have a Gaussian smearing of 0.1 eV. The PAW data and the cutoff, of 528 eV, are the defaults of the DFT code.", "The remaining notes are on the crystal's structure and ground state.", "The magnetic order is undecided, since the lowest states are too close to rank with confidence."]}, "run_times": {"this_property": ["r²SCAN single point (16 atoms, 225 k-points, spin-polarised): 34 s on 4 vCPUs (Intel Xeon).", "NumPy and SciPy, dipolar sum over the spin density: 9 s on 4 vCPUs (Intel Xeon).", "r²SCAN single point with force-theorem magnetic anisotropy, continued from the converged state (16 atoms, 225 k-points, 1,800-point k-mesh for the non-self-consistent bands, spin-polarised): 11 min on 4 vCPUs (Intel Xeon).", "Together these used 48 vCPU-minutes."]}}